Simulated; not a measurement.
{"formula": "ScRuPdAl", "space_group": "Pmmm", "property": "plasma frequency and Fermi velocity", "method": {"name": "r²SCAN", "program": "The DFT code and BoltzTraP2 26.3.1", "known_error": "In our tests on 28 metals, its plasma frequencies missed the measured ones by 13% in the median and were mostly too high, most of all in the magnets Fe and FeSn, at 1.7 and 2.6 times the measured."}, "notes": ["BoltzTraP2 interpolated the bands from 1344 irreducible k-points. The sums over the Fermi surface are at 300 K, without spin–orbit coupling. The plasma frequency is Drude's, unscreened. All electrons are taken to have one mean free path λ, which isn't calculated. Correlations that make electrons heavier are left out."], "structure": {"cell": {"a": 3.227, "b": 4.298, "c": 4.364}, "sites": [["Sc", "1a", 0, 0, 0], ["Ru", "1f", 0.5, 0.5, 0], ["Pd", "1d", 0.5, 0, 0.5], ["Al", "1g", 0, 0.5, 0.5]], "relaxed_in": "r²SCAN", "starting_structure": "a calculated one from the Alexandria database"}, "values": {"plasma_frequency_eV": 2.88, "rms_fermi_velocity_1e5_m_per_s": 5.1, "resistivity_times_mean_free_path_1e-16_ohm_m2": 32.3, "lowest_plasma_frequency_eV": 2.66, "highest_plasma_frequency_eV": 3.11, "resistivity_times_mean_free_path_along_best_axis_1e-16_ohm_m2": 28.5, "resistivity_times_mean_free_path_along_worst_axis_1e-16_ohm_m2": 37.4}, "ground_state": {"method": "r²SCAN", "program": "dft", "energy_above_hull_meV_per_atom": 35, "magnetic_order": "none"}, "notes_on_the_results": {"notes": ["The plasma frequency is 3.11 eV along a, 2.85 along b and 2.66 along c, with a root mean square of 2.88. On their own k-mesh, these sums have 0.18 states per eV and atom at the Fermi level.", "The resistivity times λ is 28.5 × 10⁻¹⁶ Ω m² along a, 32.3 along b and 37.4 along c, with a harmonic mean of 32.3.", "The remaining notes are on the crystal's structure and ground state.", "The crystal lies 35 meV per atom above another structure of this formula, one from our own calculations in space group P4/nmm."]}, "run_times": {"this_property": ["r²SCAN single point with band energies, 4 runs (4 atoms, 756 k-points): from 9 s (bands at 320 k-points) to 16 s (bands at 528 k-points) on 4 vCPUs (AMD EPYC), summing to 48 s.", "r²SCAN single point with band energies (4 atoms, 756 k-points, bands at 1,344 k-points): 9 s on 16 vCPUs (AMD EPYC).", "BoltzTraP2, band interpolation and Boltzmann transport, 3 runs (4 atoms, 4 bands): from 7 s (205 irreducible k-points) to 10 s (1,344 irreducible k-points) on 4 vCPUs (AMD EPYC), summing to 24 s.", "Together these used 7.2 vCPU-minutes."]}}